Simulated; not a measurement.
{"formula": "Ba5Ho8Zn4O21", "space_group": "I4/m", "property": "relaxed structure and formation energy", "method": {"name": "r²SCAN", "program": "our DFT code", "known_error": "On compounds of trivalent lanthanides with 4f in the core in our tests, it missed measured volumes by 1.5% and five formation enthalpies by 0.1 eV per atom on average. Its competing phases and elements may have used any of our builds. Put on one zero, their energies agreed within 0.13 meV per atom in nine of ten, but about one magnetic run in fifty ended in another state."}, "notes": ["A learned potential took the relaxation's first steps, and DFT finished it. No distortion of lower symmetry was looked for, except any that an order of spins or orbitals brings, so the crystal may be unstable against one.", "The hull is built from a list of measured and predicted phases of these elements, in the same method. Most of those were relaxed by a learned potential and then loosely by DFT, which in a few left the potential's cell as it was.", "A label such as Ba1 counts that element's sites, in the structure's order.", "The formation energy is relative to bcc Ba, hcp Ho (taken without spin, though weak 5d moments would lower that metal by about 20 meV per atom in r²SCAN with 4f frozen), hcp Zn and O₂ molecules.", "Our list of phases has no other structure of this formula, so none was compared.", "Ho is calculated as trivalent, with its 4f electrons held in the core, so their moment and levels are left out. Its PAW file is pslibrary's, regenerated with an added f projector that was set by agreement with VASP.", "Holding 4f in the core leaves false steps in formation energy from one lanthanide to the next. In our tests against measurement, and relative to La₂O₃, the sesquioxides in plain r²SCAN are bound too weakly by 0.4 eV for each Pr, 0.25 for Nd and 0.1 for Sm, and too strongly by up to 0.1 for Tb to Er and 0.2 for Tm. Gd's and Lu's, with 4f in the valence, are 0.15 and 0.2 too weak on that scale. The steps are smaller in alloys. The energy above the hull mostly cancels these steps. A frozen 4f shell overstates the lanthanides' contraction. In our r²SCAN tests against measured cells, insulators' volumes were typically 2% too large with Pr or Nd and 1 to 2% too small with Dy to Tm, against 0.5% too large with Y, La or Lu.", "The gap in r²SCAN is usually too narrow, but the 4f levels that are left out, above all Pr's and Tb's, can really lie inside a wide gap, and make the real one narrower still."], "values": {"formation_energy_eV_per_atom": -3.197, "energy_above_hull_meV_per_atom": 0, "band_gap_eV": 3.87, "gap_is_direct": false, "least_direct_gap_eV": 3.93, "density_g_per_cm3": 8.12, "volume_Å3_per_atom": 14.01, "magnetic_order_without_4f_moments": "none", "dimensions_of_bonding": 3, "is_polar": false, "nearest_neighbours_Å": {"Zn–O": 1.97, "Ho–O": 2.27, "Ba–O": 2.65}, "neighbours": {"Ba1": "10 O (2 at 2.84 and 8 at 2.89 Å)", "Ba2": "10 O at 2.65 to 3.21 Å", "Ho1": "7 O at 2.27 to 2.46 Å and 2 Zn at 2.85 and 3.05 Å", "Ho2": "7 O (4 at 2.28, 1 at 2.29 and 2 at 2.39 Å)", "Zn": "5 O (1 at 1.97, 2 at 2.04 and 2 at 2.11 Å) and 2 Ho at 2.85 and 3.05 Å [ZnO₅ square pyramid]", "O1": "4 Ho at 2.29 Å and 2 Ba at 2.84 Å", "O2": "1 Zn at 1.97 Å, 1 Ho at 2.46 Å and 4 Ba (1 at 2.65, 1 at 2.74 and 2 at 2.84 Å)", "O3 and O4": "1 Zn at 2.04 to 2.11 Å, 3 Ho at 2.27 to 2.39 Å and 2 Ba at 2.88 to 3.21 Å"}, "shortest_distances_of_other_pairs_Å": {"Ba–Zn": 3.23, "Ho–Ho": 3.25, "Ba–Ho": 3.43, "Ba–Ba": 3.94}, "lowest_mixture_of_other_formulas": [{"formula": "BaHo2ZnO5", "space_group": "Pnma", "share_of_atoms": 0.829, "formation_energy_eV_per_atom": -3.21, "structure_is_from": "the Materials Project"}, {"formula": "BaHo2O4", "space_group": "Pnma", "share_of_atoms": 0.092, "formation_energy_eV_per_atom": -3.637, "structure_is_from": "the Materials Project"}, {"formula": "Ba2ZnO3", "space_group": "C2/c", "share_of_atoms": 0.079, "formation_energy_eV_per_atom": -2.456, "structure_is_from": "the Materials Project"}], "energy_above_that_mixture_meV_per_atom": -7}, "measured": ["Measured at an unlisted temperature: a = 13.766 Å and c = 5.708 Å (Wong-Ng et al., Powder Diffraction 16, 131, 2001; COD 1526951). The relaxed volume is 1.6% smaller. In the measured cell, the relaxed fractional coordinates put every atom within 0.08 Å of its measured place.", "Measured: volume 14.23 Å³/atom (diffraction)."], "structure": {"cell": {"a": 13.69, "c": 5.68}, "sites": [["Ba", "2a", 0, 0, 0], ["Ba", "8h", 0.1395, 0.4645, 0], ["Ho", "8h", 0.1679, 0.7526, 0], ["Ho", "8h", 0.3574, 0.5881, 0], ["Zn", "8h", 0.0405, 0.2503, 0], ["O", "2b", 0, 0, 0.5], ["O", "8h", 0.0378, 0.629, 0], ["O", "16i", 0.0479, 0.8223, 0.2497], ["O", "16i", 0.1478, 0.2579, 0.2474]], "relaxed_in": "r²SCAN", "before_relaxation": {"source": "a measured one from the Crystallography Open Database", "space_group": "I4/m", "cell": {"a": 13.766, "c": 5.708}, "sites": [["Ba", "2a", 0, 0, 0], ["Ba", "8h", 0.1388, 0.4649, 0], ["Ho", "8h", 0.1673, 0.7517, 0], ["Ho", "8h", 0.3577, 0.5885, 0], ["Zn", "8h", 0.0414, 0.2519, 0], ["O", "2b", 0, 0, 0.5], ["O", "8h", 0.0379, 0.6287, 0], ["O", "16i", 0.0491, 0.8272, 0.2523], ["O", "16i", 0.1475, 0.259, 0.2415]]}}, "notes_on_the_results": {"notes": ["Through its 10 O, Ba1 shares faces with 8 Ho, edges with 4 Ho and 4 Zn, and corners with 10 Ba. Through its 10 O, Ba2 shares faces with 4 Ba, 4 Ho and 3 Zn, edges with 1 Ba and 2 Ho, and corners with 4 Ba, 5 Ho and 1 Zn. Through its 7 O, Ho1 shares faces with 3 Ba and 1 Zn, edges with 2 Ba, 5 Ho and 1 Zn, and corners with 3 Ba, 2 Ho and 2 Zn. Through its 7 O, Ho2 shares faces with 3 Ba and 2 Ho, edges with 1 Ba, 3 Ho and 2 Zn, and corners with 2 Ba, 3 Ho and 2 Zn. Through its 5 O, Zn shares faces with 3 Ba and 1 Ho, edges with 1 Ba and 3 Ho, and corners with 1 Ba and 4 Ho.", "The relaxed crystal is itself among the listed phases, one from the Materials Project, and the Materials Project or the COD lists a sample in its space group.", "No moments survive from a start with parallel spins.", "The band gap is indirect, from the zone-boundary point k = (1, 0, 0) to the zone-boundary point k = (0.5, 0.5, 0). The least direct gap lies at the zone-boundary point k = (0.5, 0.5, 0). Here k is in the reciprocal axes of the conventional cell."]}, "run_times": {"relaxation_and_ground_state": ["The learned potential PET-OMat, first guess at the structure, which DFT may not use (38 atoms): 11 s on 4 vCPUs (AMD EPYC).", "Our DFT code, r²SCAN single point, 2 runs (38 atoms): 13 s (24 k-points, spin-polarised) and 18 s (81 k-points) on 16 vCPUs (AMD EPYC).", "Our DFT code, r²SCAN relaxation (38 atoms, 24 k-points, 6 steps): 18 s on 16 vCPUs (AMD EPYC).", "Our DFT code, r²SCAN single point with band energies, 2 runs (38 atoms, 24 k-points): 12 s (bands at 8 k-points) and 26 s (bands at 39 k-points) on 16 vCPUs (AMD EPYC).", "Together these used 24 vCPU-minutes."]}}